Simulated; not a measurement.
{"formula": "PbTi(PO4)2", "space_group": "C2/c", "property": "relaxed structure and formation energy", "method": {"name": "r²SCAN", "program": "dft", "known_error": "On oxides and halides in our tests, it missed measured formation enthalpies by 0.07 eV per atom and volumes by 1% on average. Its competing phases and elements may have used one too. Put on one zero, their energies agreed within 0.13 meV per atom in nine of ten, but about one magnetic run in fifty ended in another state."}, "notes": ["A learned potential took the relaxation's first steps, and DFT finished it. No distortion of lower symmetry was looked for, except any that an order of spins or orbitals brings, so the crystal may be unstable against one.", "The values with spin–orbit coupling rest on a further run, with no atom moved. All the others leave it out. In our tests on four compounds of Pb, formation energies lay 0.12 eV per atom below measured enthalpies on average without the coupling, and 0.03 below with it.", "The hull is built from a list of measured and predicted phases of these elements, in the same method. Most of those were relaxed by a learned potential and then loosely by DFT, which in a few left the potential's cell as it was.", "In our tests the cohesive energies of 22 transition metals missed by 0.4 eV per atom on average, and a compound carries its elements' errors in proportion.", "Without spin–orbit coupling, which lowers free atoms of Tl, Pb, Bi and Po, the cohesive energy is too high.", "A label such as O1 counts that element's sites, in the structure's order.", "The formation energy is relative to fcc Pb, ω-Ti (lower in r²SCAN than its usual form), black P (measured enthalpies usually start from red P or else from white P, which lies higher) and O₂ molecules.", "Our list of phases has no other structure of this formula, so none was compared.", "In a wide-gap oxide of Ti, V, Nb, Ta, Mo or W, the gap in r²SCAN is typically 0 to 15% below the measured edge of absorption, by our tests."], "structure": {"cell": {"a": 16.72, "b": 5.18, "c": 8.249, "beta": 116.22}, "sites": [["Pb", "4e", 0, 0.662, 0.25], ["Ti", "4c", 0.25, 0.25, 0], ["P", "8f", 0.1441, 0.2374, 0.2585], ["O", "8f", 0.0505, 0.2923, 0.1137], ["O", "8f", 0.1478, 0.0247, 0.8511], ["O", "8f", 0.169, 0.4551, 0.4025], ["O", "8f", 0.2142, 0.2313, 0.1865]], "relaxed_in": "r²SCAN", "before_relaxation": {"source": "a calculated one from the Materials Project", "space_group": "C2/c", "cell": {"a": 16.878, "b": 5.233, "c": 8.321, "beta": 116.06}, "sites": [["Pb", "4e", 0, 0.673, 0.25], ["Ti", "4c", 0.25, 0.25, 0], ["P", "8f", 0.1439, 0.2386, 0.2581], ["O", "8f", 0.0502, 0.2871, 0.1127], ["O", "8f", 0.1486, 0.0215, 0.8536], ["O", "8f", 0.1675, 0.4587, 0.3997], ["O", "8f", 0.2141, 0.2334, 0.1864]]}}, "values": {"formation_energy_eV_per_atom": -2.55, "energy_above_hull_meV_per_atom": 0, "cohesive_energy_eV_per_atom": 5.63, "band_gap_eV": 3.08, "gap_is_direct": true, "least_direct_gap_eV": 3.08, "density_g_per_cm3": 4.61, "volume_Å3_per_atom": 13.35, "magnetic_order": "none", "formation_energy_with_spin_orbit_eV_per_atom": -2.519, "band_gap_with_spin_orbit_eV": 3.07, "least_direct_gap_with_spin_orbit_eV": 3.07, "dimensions_of_bonding": 3, "is_polar": false, "nearest_neighbours_Å": {"P–O": 1.52, "Ti–O": 1.88, "Pb–O": 2.55}, "neighbours": {"Pb": "8 O at 2.55 to 2.76 Å", "Ti": "6 O (2 at 1.88, 2 at 1.96 and 2 at 1.98 Å) [TiO₆ octahedron]", "P": "4 O at 1.52 to 1.56 Å", "O1": "1 P at 1.52 Å and 2 Pb at 2.55 and 2.74 Å", "O2 and O3": "1 P at 1.55 to 1.56 Å, 1 Ti at 1.96 to 1.98 Å (P–O–Ti 131 to 141°) and 1 Pb at 2.75 to 2.76 Å", "O4": "1 P at 1.53 Å and 1 Ti at 1.88 Å (P–O–Ti 153°)"}, "shortest_distances_of_other_pairs_Å": {"Pb–Ti": 3.78}, "lowest_mixture_of_other_formulas": [{"formula": "PbTi4(PO4)6", "space_group": "R-3", "share_of_atoms": 0.729, "formation_energy_eV_per_atom": -2.716, "structure_is_from": "the Materials Project"}, {"formula": "Pb3(PO4)2", "space_group": "C2/c", "share_of_atoms": 0.271, "formation_energy_eV_per_atom": -2.068, "structure_is_from": "the Materials Project"}], "energy_above_that_mixture_meV_per_atom": -10}, "notes_on_the_results": {"notes": ["Through its 8 O, Pb shares edges with 2 Pb, 2 Ti and 2 P, and corners with 4 P. Through its 6 O, Ti shares edges with 2 Pb, and corners with 6 P. Through its 4 O, P shares an edge with 1 Pb, and corners with 2 Pb and 3 Ti.", "The relaxed crystal is itself among the listed phases, one from the Materials Project, and the Materials Project or the COD lists a sample in its space group.", "No moments survive from a start with parallel spins.", "The band gap is direct, at the zone-boundary point k = (1, 0, 0). The conduction bands are as low at Γ, to within 0.01 eV. Here k is in the reciprocal axes of the conventional cell."]}, "run_times": {"relaxation_and_ground_state": ["r²SCAN single point, 2 runs (24 atoms): 10 s (36 k-points, spin-polarised) and 13 s (135 k-points) on 16 vCPUs (AMD EPYC).", "r²SCAN single point (24 atoms, 24 k-points): 11 s on 4 vCPUs (AMD EPYC).", "r²SCAN relaxation (24 atoms, 36 k-points, 5 steps): 9 s on 16 vCPUs (AMD EPYC).", "r²SCAN single point with band energies (24 atoms, 36 k-points, bands at 86 k-points): 13 s on 16 vCPUs (AMD EPYC).", "r²SCAN single point with band energies (24 atoms, 36 k-points, bands at 10 k-points): 19 s on 4 vCPUs (AMD EPYC).", "r²SCAN+SOC single point with band energies (24 atoms, 24 k-points, bands at 12 k-points): 15 s on 16 vCPUs (AMD EPYC).", "Together these used 18 vCPU-minutes."]}}